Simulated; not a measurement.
{"formula": "La2W3O12", "space_group": "C2/c", "property": "Raman spectrum", "method": {"name": "harmonic modes at Γ, from force constants, Born charges and Raman tensors by perturbation theory in r²SCAN, with Placzek's formula for a powder's areas at 532 nm and 300 K, off resonance", "program": "The DFT code, with our own scripts for the modes, their symmetries and their areas", "known_error": "In our tests on 40 insulators, half of 110 measured Raman lines were met within 1.4%, and nine in ten within 7%; the line of largest area was the one that is measured strongest in 8 of 10 crystals (whose spectra we took from memory), and no efficiency was set against a measured one."}, "notes": ["Strongest means of largest area. Widths aren't calculated, and a narrow line may stand taller.", "Only a few kinds of bond are examined in naming a mode's motion, so it may also stretch others.", "The values leave out spin–orbit coupling.", "The remaining notes are on the crystal's structure and ground state.", "In a wide-gap oxide of Ti, V, Nb, Ta, Mo or W, the gap in r²SCAN is typically 0 to 15% below the measured edge of absorption, by our tests."], "structure": {"cell": {"a": 7.902, "b": 11.846, "c": 11.717, "beta": 109.42}, "sites": [["La", "8f", 0.1816, 0.1264, 0.096], ["W", "4e", 0, 0.8819, 0.25], ["W", "8f", 0.1543, 0.3537, 0.5464], ["O", "8f", 0.0123, 0.0404, 0.8853], ["O", "8f", 0.0685, 0.3001, 0.9617], ["O", "8f", 0.1179, 0.2126, 0.4266], ["O", "8f", 0.1373, 0.4613, 0.4413], ["O", "8f", 0.1909, 0.2043, 0.7803], ["O", "8f", 0.219, 0.4223, 0.69]], "relaxed_in": "r²SCAN", "starting_structure": "a calculated one from the Materials Project"}, "values": {"lines_allowed_by_symmetry": 51, "strongest_line_cm-1": 939, "strongest_line_percent_of_area": 18, "strongest_line_efficiency_1e-9_per_cm_per_sr": 190, "total_efficiency_1e-9_per_cm_per_sr": 1100, "lines": [{"frequency_cm-1": 60, "symmetry": "Bg", "area_percent_of_strongest": 1, "kinetic_energy_and_motion": "W 73%, O 21%"}, {"frequency_cm-1": 64, "symmetry": "Ag", "area_percent_of_strongest": 9, "kinetic_energy_and_motion": "W 66%, O 20%"}, {"frequency_cm-1": 66, "symmetry": "Bg", "area_percent_of_strongest": 3, "kinetic_energy_and_motion": "W 61%, O 30%"}, {"frequency_cm-1": 76, "symmetry": "Ag", "area_percent_of_strongest": 12, "kinetic_energy_and_motion": "W 70%, O 16%"}, {"frequency_cm-1": 95, "symmetry": "Bg", "area_percent_of_strongest": 8, "kinetic_energy_and_motion": "La 53%, W 32%, O 16%"}, {"frequency_cm-1": 98, "symmetry": "Ag", "area_percent_of_strongest": 15, "kinetic_energy_and_motion": "La 70%, W 18%"}, {"frequency_cm-1": 103, "symmetry": "Bg", "area_percent_of_strongest": 1, "kinetic_energy_and_motion": "La 40%, W 30%, O 30%"}, {"frequency_cm-1": 120, "symmetry": "Ag", "area_percent_of_strongest": 11, "kinetic_energy_and_motion": "La 56%, W 26%, O 18%"}, {"frequency_cm-1": 121, "symmetry": "Ag", "area_percent_of_strongest": 6, "kinetic_energy_and_motion": "W 36%, O 35%, La 29%"}, {"frequency_cm-1": 123, "symmetry": "Bg", "area_percent_of_strongest": 2, "kinetic_energy_and_motion": "La 56%, O 23%, W 21%"}, {"frequency_cm-1": 130, "symmetry": "Bg", "area_percent_of_strongest": 1, "kinetic_energy_and_motion": "W 52%, La 27%, O 22%"}, {"frequency_cm-1": 148, "symmetry": "Bg", "area_percent_of_strongest": 4, "kinetic_energy_and_motion": "O 62%, W 23%, La 16%"}, {"frequency_cm-1": 149, "symmetry": "Ag", "area_percent_of_strongest": 10, "kinetic_energy_and_motion": "La 62%, O 26%"}, {"frequency_cm-1": 156, "symmetry": "Bg", "area_percent_of_strongest": 1, "kinetic_energy_and_motion": "La 52%, W 31%, O 17%"}, {"frequency_cm-1": 159, "symmetry": "Ag", "area_percent_of_strongest": 8, "kinetic_energy_and_motion": "O 40%, W 34%, La 26%"}, {"frequency_cm-1": 166, "symmetry": "Ag", "area_percent_of_strongest": 17, "kinetic_energy_and_motion": "O 64%, W 30%"}, {"frequency_cm-1": 168, "symmetry": "Bg", "area_percent_of_strongest": 3, "kinetic_energy_and_motion": "W 54%, O 42%"}, {"frequency_cm-1": 192, "symmetry": "Bg", "area_percent_of_strongest": 2, "kinetic_energy_and_motion": "O 74%, La 16%"}, {"frequency_cm-1": 193, "symmetry": "Ag", "area_percent_of_strongest": 8, "kinetic_energy_and_motion": "O 84%"}, {"frequency_cm-1": 210, "symmetry": "Bg", "area_percent_of_strongest": "<1", "kinetic_energy_and_motion": "O 93%"}, {"frequency_cm-1": 228, "symmetry": "Ag", "area_percent_of_strongest": 3, "kinetic_energy_and_motion": "O 89%"}, {"frequency_cm-1": 232, "symmetry": "Bg", "area_percent_of_strongest": 2, "kinetic_energy_and_motion": "O 89%"}, {"frequency_cm-1": 242, "symmetry": "Bg", "area_percent_of_strongest": "<1", "kinetic_energy_and_motion": "O 93%"}, {"frequency_cm-1": 242, "symmetry": "Ag", "area_percent_of_strongest": 4, "kinetic_energy_and_motion": "O 82%"}, {"frequency_cm-1": 265, "symmetry": "Ag", "area_percent_of_strongest": 18, "kinetic_energy_and_motion": "O 86%"}, {"frequency_cm-1": 276, "symmetry": "Bg", "area_percent_of_strongest": 2, "kinetic_energy_and_motion": "O 74%, W 22%"}, {"frequency_cm-1": 318, "symmetry": "Ag", "area_percent_of_strongest": 6, "kinetic_energy_and_motion": "O 80%, W 18%"}, {"frequency_cm-1": 332, "symmetry": "Bg", "area_percent_of_strongest": 4, "kinetic_energy_and_motion": "O 88%"}, {"frequency_cm-1": 337, "symmetry": "Ag", "area_percent_of_strongest": 34, "kinetic_energy_and_motion": "O 96%"}, {"frequency_cm-1": 342, "symmetry": "Bg", "area_percent_of_strongest": 2, "kinetic_energy_and_motion": "O 92%"}, {"frequency_cm-1": 349, "symmetry": "Ag", "area_percent_of_strongest": 36, "kinetic_energy_and_motion": "O 99%"}, {"frequency_cm-1": 363, "symmetry": "Bg", "area_percent_of_strongest": 7, "kinetic_energy_and_motion": "O 93%"}, {"frequency_cm-1": 375, "symmetry": "Ag", "area_percent_of_strongest": 11, "kinetic_energy_and_motion": "O 98%"}, {"frequency_cm-1": 385, "symmetry": "Ag", "area_percent_of_strongest": 5, "kinetic_energy_and_motion": "O 94%"}, {"frequency_cm-1": 386, "symmetry": "Bg", "area_percent_of_strongest": 3, "kinetic_energy_and_motion": "O 97%"}, {"frequency_cm-1": 387, "symmetry": "Bg", "area_percent_of_strongest": 8, "kinetic_energy_and_motion": "O 94%"}, {"frequency_cm-1": 392, "symmetry": "Ag", "area_percent_of_strongest": 15, "kinetic_energy_and_motion": "O 98%"}, {"frequency_cm-1": 541, "symmetry": "Bg", "area_percent_of_strongest": 2, "kinetic_energy_and_motion": "O 100%"}, {"frequency_cm-1": 542, "symmetry": "Ag", "area_percent_of_strongest": 11, "kinetic_energy_and_motion": "O 100%"}, {"frequency_cm-1": 703, "symmetry": "Bg", "area_percent_of_strongest": 8, "kinetic_energy_and_motion": "O 95%; stretches W–O"}, {"frequency_cm-1": 705, "symmetry": "Ag", "area_percent_of_strongest": 5, "kinetic_energy_and_motion": "O 95%; stretches W–O"}, {"frequency_cm-1": 730, "symmetry": "Ag", "area_percent_of_strongest": 27, "kinetic_energy_and_motion": "O 93%; stretches W–O"}, {"frequency_cm-1": 741, "symmetry": "Bg", "area_percent_of_strongest": 2, "kinetic_energy_and_motion": "O 92%; stretches W–O"}, {"frequency_cm-1": 786, "symmetry": "Bg", "area_percent_of_strongest": 14, "kinetic_energy_and_motion": "O 89%; stretches W–O"}, {"frequency_cm-1": 806, "symmetry": "Ag", "area_percent_of_strongest": 13, "kinetic_energy_and_motion": "O 90%; stretches W–O"}, {"frequency_cm-1": 821, "symmetry": "Ag", "area_percent_of_strongest": 11, "kinetic_energy_and_motion": "O 90%; stretches W–O"}, {"frequency_cm-1": 845, "symmetry": "Bg", "area_percent_of_strongest": 8, "kinetic_energy_and_motion": "O 89%; stretches W–O"}, {"frequency_cm-1": 906, "symmetry": "Bg", "area_percent_of_strongest": 9, "kinetic_energy_and_motion": "O 91%; stretches W–O"}, {"frequency_cm-1": 936, "symmetry": "Bg", "area_percent_of_strongest": 2, "kinetic_energy_and_motion": "O 96%; stretches W–O"}, {"frequency_cm-1": 939, "symmetry": "Ag", "area_percent_of_strongest": 100, "kinetic_energy_and_motion": "O 96%; stretches W–O"}, {"frequency_cm-1": 960, "symmetry": "Ag", "area_percent_of_strongest": 52, "kinetic_energy_and_motion": "O 99%; stretches W–O"}], "optical_modes_by_where_symmetry_allows_them": {"Raman": "25Ag + 26Bg", "infrared": "24Au + 24Bu"}, "mean_electronic_permittivity": 3.74}, "ground_state": {"method": "r²SCAN", "program": "dft", "energy_above_hull_meV_per_atom": 0, "magnetic_order": "none"}, "notes_on_the_results": {"notes": ["In the vibration at 939 cm⁻¹, with the largest move of an atom taken as 0.1 Å, the first-order changes of length include −0.01 to +0.11 Å for W–O (1.75 to 1.89 Å long, and changing most at 1.75) and −0.08 to 0.00 Å for La–O (2.43 to 2.59 Å long, and changing most at 2.55).", "A separate calculation of its harmonic spectrum, by frozen waves, found no imaginary mode at its own wavevectors."]}, "run_times": {"this_property": ["r²SCAN DFPT Γ-point phonons, permittivity and Born charges with their ground state (34 atoms, 18 k-points, further k-points of its own for the field's response): 2.1 min on 16 vCPUs (AMD EPYC).", "r²SCAN DFPT Raman tensors and χ⁽²⁾ with their ground state (34 atoms, 18 k-points, further k-points of its own for the field's response): 74 s on 16 vCPUs (AMD EPYC).", "Together these used 53 vCPU-minutes."]}}